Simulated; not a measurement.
{"formula": "Nd10S19", "space_group": "P4_2/n", "property": "point defect", "of": {"defect": "Nd vacancy", "site": ["Nd", "8g", 0.0557, 0.1455, 0.8973]}, "method": {"name": "r²SCAN supercell at one k-point, searched from several starting structures in PBEsol, corrected for its size, and set against HSE06's band edges", "program": "VASP 6.6.1, with our DFT code for the band edges and the permittivity, and pydefect 0.10.1 for the correction"}, "notes": ["Aligned by the mean electrostatic potential, HSE06's valence-band top lies 0.39 eV below r²SCAN's, and its conduction-band bottom 0.06 eV above r²SCAN's, whose gap is 0.75 eV with the supercell's settings. The 4f electrons of Nd are held in the core, so any band edge, level or trapping that they would bring is left out. Unless it is said below, a deep level stays put while those edges move, so its depth changes by that edge's shift.", "Two or more of the vacancy's holes can bond the anions around it in many ways, and the search began from few of those. In our tests on cations' vacancies a wider one lowered some states by over 1 eV, and changed the stable charges of 25 of 38, mostly by adding a positive one low in the gap. So at the charges that hold that many holes the energy may be too high, and a stable charge or a level may be missing or wrong. Whether a charge more positive than −2 is stable isn't known, since that turns on an energy that this method can't give.", "The remaining notes are on the crystal's structure and ground state.", "Nd is calculated as trivalent, with its 4f electrons held in the core, so their moment and levels are left out. Its PAW file is pslibrary's, regenerated with an added f projector that was set by agreement with VASP."], "structure": {"origin_choice": 2, "cell": {"a": 8.967, "c": 16.221}, "sites": [["Nd", "4e", 0.75, 0.25, 0.1142], ["Nd", "8g", 0.0408, 0.1517, 0.3774], ["Nd", "8g", 0.0557, 0.1455, 0.8973], ["S", "2a", 0.25, 0.25, 0.25], ["S", "4e", 0.75, 0.25, 0.4342], ["S", "8g", 0.0298, 0.6978, 0.2509], ["S", "8g", 0.049, 0.1517, 0.0737], ["S", "8g", 0.0532, 0.1482, 0.5619], ["S", "8g", 0.0779, 0.612, 0.7501]], "relaxed_in": "r²SCAN", "starting_structure": "a calculated one from the Materials Project"}, "values": {"host_band_gap_eV": 1.19, "stable_charges": null, "transition_levels": [{"charges": "-2/-3", "above_valence_band_eV": null, "below_conduction_band_eV": null}], "formation_energy_with_fermi_level_at_valence_band_top_eV": {"-2": null, "-3": 3.87}, "formation_energy_with_fermi_level_in_mid_gap_eV": 2.08, "growth_for_these_energies": {"favours_the_defect": "most", "chemical_potentials_from_elements_at_0_K_eV": {"Nd": -5.96}, "in_equilibrium_with": ["solid NdS₂ from the Materials Project"]}, "opposite_growth": {"chemical_potentials_from_elements_at_0_K_eV": {"Nd": -5.6}, "in_equilibrium_with": ["solid Nd₂S₃ from the Materials Project"], "adds_to_formation_energy_eV": 0.37}}, "ground_state": {"method": "r²SCAN", "program": "our DFT code", "energy_above_hull_meV_per_atom": 0, "magnetic_order_without_4f_moments": "none"}, "notes_on_the_results": {"notes": ["Charges from +3 to −3 were calculated, in a supercell of 116 atoms whose images lie 12.7 Å apart. There, at one mean-value k-point, away from Γ, VASP relaxed 16 defect structures with PBEsol, and then, with r²SCAN, the best at each charge that the defect held. A relaxation stops, often at its first step in the second functional, once it is predicted to gain under 4 meV more in the first or 8 meV in the second, and that gain is counted. One that runs out of steps may have up to 50 meV left. The size correction (after Kumagai and Oba) uses a static permittivity of 15.8 to 18.9 by axis. Of three sites it is on the one that is lowest at a charge of +1, by 0.01 and 0.49 eV in PBEsol. Its other charges were started only there, and on another site its levels may differ.", "The level (−2/−3) isn't settled: at a charge of −2, its hole might trap itself in so polar a crystal, and no distortion that would trap it was calculated. It isn't known whether the defect can turn positive. At a charge of −1 the hole has a wide orbital made of the band's own states, so that hole's energy is counted from the valence-band top, and moves with it from r²SCAN to HSE06.", "At a charge of −1, its 8 nearest S (at first 2.86 to 3.12 Å away) move by up to 0.1 Å outwards and 0.1 Å inwards. At a charge of −3, its 8 nearest S (at first 2.86 to 3.12 Å away) move about 0.05 Å outwards.", "These further numbers aren't settled. A state at a charge of −2 isn't counted, since a carrier might trap itself more deeply. If it is counted, then by r²SCAN's own states, at −1, −2 and −3, (−1/−2) lies 0.23 eV above the valence-band top, and (−2/−3) lies 0.47 eV above the valence-band top. A carrier in a wide orbital is counted from its band edge there, and moves with it from r²SCAN to HSE06. The energy of so spread a hole depends on the cell. At its one k-point, the perfect crystal's highest filled level lies 0.04 eV below the valence-band top. With a calculated band mass of 7.1 free-electron masses, a hydrogen-like model would bind the hole at a charge of 0 by roughly 0.31 eV, though it doesn't hold for so tight an orbit.", "These numbers aren't settled, and are only for information. The charges that came out stable are 0, −1 and −3. With the Fermi level at the valence-band top, the formation energy came out at 3.04 eV or less at a charge of 0, 3.17 eV at −1 and 3.62 eV or less at −2. A bound isn't a run's energy, but that of the next charge with a weakly bound carrier added. Counted from the valence-band top, the runs put the level (−1/−3) at 0.35 eV.", "The remaining notes are on the crystal's structure and ground state.", "At its size, the gap in r²SCAN is typically 20 to 40% too narrow, by our tests, and can be under half the real one."], "on_the_method": {"known_error": "This sort of defect wasn't checked systematically, but donors' levels deeper than 0.1 eV were 0.4 eV from measured ones on average, and anion vacancies' 0.6 eV; formation energies were 0.5 eV off for Schottky and Frenkel pairs, nearly all in halides, and a like calculation of neutral oxygen vacancies was 0.8 eV off."}}, "run_times": {"this_property": ["Our DFT code, r²SCAN single point (58 atoms, 8 k-points): 35 s on 4 vCPUs (AMD EPYC).", "Our DFT code, HSE06 single point (58 atoms, 4 k-points): 3.5 min on 32 vCPUs (AMD EPYC).", "Our DFT code, r²SCAN single point with band energies (58 atoms, 18 k-points, bands at 4 k-points): 19 s on 16 vCPUs (AMD EPYC).", "Our DFT code, r²SCAN DFPT Γ-point phonons, permittivity and Born charges with their ground state (58 atoms, 36 k-points, 144-point k-mesh for the field's response in a reduced basis): 18 min on one H100 GPU.", "pydefect, finite-size charge corrections, 16 runs: 2 to 4 s each on 4 vCPUs (AMD EPYC), summing to 48 s.", "Its runs, timed or not, include those on the perfect crystal, and any on an element, but not those behind its hull of competing phases."]}}